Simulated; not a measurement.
{"formula": "BiMgO(AsO4)", "space_group": "P-1", "property": "lattice thermal conductivity", "of": {"temperature_K": 600}, "method": {"name": "the phonons' Boltzmann equation with three-phonon, four-phonon and isotope scattering, and wave-like tunnelling between branches, on forces from r²SCAN", "program": "The DFT code, phono3py 4.13 and FourPhonon 1.3, with our own scripts for the force constants", "known_error": "In our test of r²SCAN near 300 K on 7 crystals with such strongly damped phonons, it was typically a factor of 1.4 from the measured value, and mostly too low."}, "notes": ["The crystal is taken as perfectly ordered, and any mixing of its elements on one kind of site, as in a solid solution, would usually lower the conductivity, and greatly if their masses differ widely.", "The conductivity is a mean over directions, for the perfect lattice as it is at 0 K, whether or not that survives to this temperature.", "The force constants were fitted to the forces in 142 randomly displaced supercells, with Born charges found by perturbation theory with r²SCAN.", "The strongest bonds set the cubic forces' share, which says little of a loosely held atom.", "The carriers' medians are weighted by the heat that each mode carries, and that of the free path needn't be the product of the other two. These medians follow whichever modes still carry the heat, so more scattering can raise them.", "Branches are counted from the lowest at each wavevector.", "The phonons' mesh has 441 wavevectors, and a listed mode's share of the heat is that of all its equivalent wavevectors together. The modes nearest Γ also stand for the longer waves that the mesh misses, so their shares, and those of the lowest frequencies, depend on the mesh.", "Tunnelling between branches is in the conductivity, and is left out of the shares of the heat and of the medians.", "Wavevectors q are in the reciprocal axes of the conventional cell.", "The vibrations are calculated without spin–orbit coupling, which can shift them with such heavy atoms.", "The remaining notes are on the crystal's structure and ground state.", "With spin–orbit coupling a gap in r²SCAN is usually too narrow, so it needn't be nearer the real one than the gap without."], "caution": "Some of these results are doubtful; see the notes after them.", "structure": {"cell": {"a": 5.29, "b": 6.764, "c": 6.868, "alpha": 110.81, "beta": 107.95, "gamma": 95.86}, "sites": [["Bi", "2i", 0.0921, 0.2609, 0.0321], ["Mg", "2i", 0.331, 0.8656, 0.7295], ["As", "2i", 0.3425, 0.3161, 0.6127], ["O", "2i", 0.0814, 0.2751, 0.3742], ["O", "2i", 0.234, 0.1549, 0.7258], ["O", "2i", 0.2688, 0.9998, 0.0477], ["O", "2i", 0.3721, 0.7394, 0.4277], ["O", "2i", 0.4181, 0.5832, 0.7921]], "relaxed_in": "r²SCAN", "starting_structure": "a guess, made by putting other elements into another crystal's structure, and relaxing or resizing it with learned potentials"}, "values": {"conductivity_W_per_m_K": 2.3, "conductivity_by_axis_W_per_m_K": {"a": 2.3, "b": 2.2, "c": 2.3}, "principal_conductivities_W_per_m_K": [1.8, 2.3, 2.6], "isotopically_pure_conductivity_W_per_m_K": 2.3, "conductivity_in_100_nm_grains_W_per_m_K": 1.8, "conductivity_by_axis_within_one_100_nm_grain_W_per_m_K": {"a": 1.8, "b": 1.9, "c": 1.9}, "frequency_below_which_heat_is_carried_in_100_nm_grains_cm-1": {"50%": 50, "90%": 290}, "percent_of_heat_by_the_lowest_three_branches_in_100_nm_grains": 72, "lattice_thermal_diffusivity_mm2_per_s": 0.79, "isochoric_heat_capacity_MJ_per_m3_K": 2.86, "heat_carriers": {"median_free_path_nm": 22, "median_speed_km_per_s": 2.3, "median_lifetime_ps": 8.1, "percent_of_heat_capacity_that_carries_half_the_heat": 0.54}, "frequency_below_which_heat_is_carried_cm-1": {"50%": 41, "90%": 209}, "percent_of_heat_by_frequency_cm-1": {"0 to 50": 61, "50 to 100": 22, "100 to 150": 4, "150 to 200": 3, "200 to 250": 2, "250 to 300": 1, "300 to 350": 1, "350 to 400": 1, "400 to 450": 1, "over 450": 5}, "percent_of_heat_by_branch": {"1": 31, "2": 27, "3": 21, "4": 2, "5": 2, "6": 1, "7 to 48": 16}, "modes_that_carry_the_most_heat": [{"branch": 2, "at": "q = (1/9, 0, 0)", "equivalent_wavevectors": 2, "frequency_cm-1": 22, "speed_km_per_s": 2.9, "lifetime_ps": 50, "percent_of_heat": 3.5}, {"branch": 3, "at": "q = (0, 0, 1/7)", "equivalent_wavevectors": 2, "frequency_cm-1": 36, "speed_km_per_s": 4.2, "lifetime_ps": 17, "percent_of_heat": 2.6}, {"branch": 1, "at": "q = (1/9, 0, −1/7)", "equivalent_wavevectors": 2, "frequency_cm-1": 23, "speed_km_per_s": 2.6, "lifetime_ps": 39, "percent_of_heat": 2.4}, {"branch": 3, "at": "q = (0, 1/7, 0)", "equivalent_wavevectors": 2, "frequency_cm-1": 38, "speed_km_per_s": 4.6, "lifetime_ps": 13, "percent_of_heat": 2.3}, {"branch": 3, "at": "q = (1/9, 0, 0)", "equivalent_wavevectors": 2, "frequency_cm-1": 35, "speed_km_per_s": 4.5, "lifetime_ps": 13, "percent_of_heat": 2.3}, {"branch": 1, "at": "q = (1/9, 0, 0)", "equivalent_wavevectors": 2, "frequency_cm-1": 15, "speed_km_per_s": 2.1, "lifetime_ps": 58, "percent_of_heat": 2.2}, {"branch": 3, "at": "q = (1/9, 0, −1/7)", "equivalent_wavevectors": 2, "frequency_cm-1": 43, "speed_km_per_s": 4.6, "lifetime_ps": 10, "percent_of_heat": 1.8}, {"branch": 1, "at": "q = (0, 1/7, −1/7)", "equivalent_wavevectors": 2, "frequency_cm-1": 16, "speed_km_per_s": 1.8, "lifetime_ps": 64, "percent_of_heat": 1.8}], "heat_capacity_weighted_anharmonic_linewidth_percent_of_frequency": 4.7, "cubic_forces_at_classical_thermal_displacements_percent_of_harmonic": 21, "four_phonon_percent_of_heat_carrying_phonons_scattering": 11, "tunnelling_percent_of_conductivity": 19}, "ground_state": {"method": "r²SCAN", "program": "dft", "energy_above_hull_meV_per_atom": 0, "magnetic_order": "none"}, "notes_on_the_results": {"notes": ["The direction of the lowest principal value lies 44° from the normal to b and c.", "The conductivity would be 10% higher without four-phonon scattering, and unchanged in the relaxation-time approximation.", "Our own correction for the longest sound waves, which phono3py's mesh samples poorly, gives 14% of the conductivity.", "The grains' walls are taken to scatter every phonon. The conductivity in grains includes 0.43 W/(m K) of tunnelling, which was calculated again with the walls' scattering added to the modes' widths. The values by axis within one grain include tunnelling.", "Tunnelling isn't calculated again for the mean values without four-phonon scattering and with one isotope of each element, but is held at 0.43 W/(m K).", "By the fitted force constants, the lowest optical mode at Γ is 66 cm⁻¹, moving the atoms mostly along c, with 89% of its kinetic energy on Bi; and the lowest mode of the waves that double the cell, at q = (0, 1/2, 1/2), is 38 cm⁻¹, with 70% of its kinetic energy on Bi, 13% on O and 12% on As. Under 40 cm⁻¹ the fit can be off by tens of cm⁻¹, and can hide a weak instability. A mode can be low because its atoms are heavy, so these shares needn't show which atom is held most loosely.", "At 600 K its phonons are strongly damped. Heat then also shifts their frequencies, which is left out, and can change the value by a third or more.", "A separate calculation of its harmonic spectrum, by frozen waves, found no imaginary mode at its own wavevectors.", "The remaining notes are on the crystal's structure and ground state.", "Without spin–orbit coupling, a wide gap in r²SCAN of an oxide of Bi is typically within about 10% of the measured edge of absorption."]}, "run_times": {"this_property": ["Drawing of randomly displaced supercells: 3 s on 4 vCPUs (AMD EPYC).", "r²SCAN single point, 80 runs: from 8 s (48 atoms, 12 k-points) to 22 s (80 atoms, 9 k-points) on 16 vCPUs (AMD EPYC), summing to 17 min.", "r²SCAN single point, 66 runs: from 15 s (48 atoms, 4 k-points) to 26 s (48 atoms, 2×2×2 k-mesh) on 4 vCPUs (AMD EPYC), summing to 25 min.", "r²SCAN DFPT permittivity and Born charges with their ground state (16 atoms, 48 k-points, further k-points of its own for the field's response): 15 s on 16 vCPUs (AMD EPYC).", "phono3py and FourPhonon, phonon Boltzmann transport with three-phonon scattering and randomly sampled four-phonon processes, after a fit of force constants to given forces (16 atoms, 441 three-phonon q-points): 13 min on 16 vCPUs (AMD EPYC).", "Together these used 9.6 vCPU-hours."]}}